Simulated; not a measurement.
{"formula": "TlFeBr2F", "space_group": "P4/mmm", "property": "refractive index and optical absorption", "method": {"name": "r²SCAN+U by independent particles, moved to HSE06's gap, without excitons, local fields, phonons or spin–orbit coupling", "program": "dft", "known_error": "We have no test on magnets, and in our tests on 54 other crystals with direct gaps over 1.2 eV, it missed the refractive index measured below the gap by 3% on average."}, "notes": ["In a magnet one shift for all transitions is crude, and those within an ion's own shell, which colour many such crystals, are missing. If p, d or f levels of Tl form a band edge, spin–orbit coupling mixes them, which can brighten a weak or forbidden transition, though not one that parity forbids, and can shrink the spread between polarisations.", "The onsets share the error of HSE06's gap. In our tests on 44 magnetic insulators of 3d metals, HSE06 missed the measured gap, mostly an edge of absorption, by 0.7 eV on average, and was usually too wide.", "The remaining notes are on the crystal's structure and ground state.", "In our tests on five chlorides and bromides, the gap in r²SCAN with a U was up to 1.5 eV too narrow. We have tested no fluoride, whose gap may be several eV too narrow.", "With spin–orbit coupling a gap in r²SCAN+U is usually too narrow, so it needn't be nearer the real one than the gap without.", "r²SCAN+U can choose the wrong magnetic order, or give one to a crystal that really has none."], "caution": "Some of these results are doubtful; see the notes after them.", "values": {"refractive_index_at_long_wavelengths": 2.15, "electronic_permittivity": 4.6, "refractive_index_at_589_nm": 2.24, "refractive_index_at_589_nm_by_polarisation": {"across c": 2.28, "along c": 2.17}, "birefringence_at_long_wavelengths": 0.095, "birefringence_at_589_nm": 0.104, "abbe_number": null, "onset_of_direct_absorption_at_1_per_μm_eV": 3.31, "onset_above_band_gap_eV": 1.02, "onset_of_direct_absorption_at_10_per_μm_eV": 4.16, "direct_absorption_at_589_nm_per_μm": 0, "efficiency_of_an_ideal_solar_cell_0.5_μm_thick_by_direct_absorption_percent": 1.6}, "structure": {"cell": {"a": 5.46, "c": 3.95}, "sites": [["Tl", "1a", 0, 0, 0], ["Fe", "1d", 0.5, 0.5, 0.5], ["Br", "2e", 0, 0.5, 0.5], ["F", "1c", 0.5, 0.5, 0]], "relaxed_in": "r²SCAN+U (U = 2.5 eV on Fe)", "starting_structure": "a calculated one from the Alexandria database"}, "ground_state": {"method": "r²SCAN+U", "program": "dft", "energy_above_hull_meV_per_atom": 15, "magnetic_order": "antiferromagnetic"}, "notes_on_the_results": {"notes": ["Every transition is moved up by 0.23 eV, which makes the least direct gap 2.29 eV, as in HSE06. That is also its band gap.", "The transition across r²SCAN+U's least direct gap is forbidden or nearly so: its Kane energy 2|p|²/m is under 0.01 eV. The first transition at that point whose mean Kane energy is 1 eV or more lies 0.85 eV higher.", "Direct absorption that is under 1 per μm, but can still matter in a thick piece, begins at the least direct gap of 2.29 eV.", "Some polarisation reaches 1 per μm at 3.17 eV, and at 3.73 eV all of them do, a spread of 0.56 eV. By axis, it is first reached at 3.73 eV across c and 3.17 eV along c.", "Up to 9 eV, the mean ε₂, smoothed by 0.1 eV, has a peak of 8.0 at 5.6 eV.", "The mean index rises by 0.0781 from 656 to 486 nm, for an Abbe number of 15.9, which doesn't count, since the crystal absorbs at or near those wavelengths.", "Sunlight (AM1.5G) offers 9.1 mA/cm² above the band gap of 2.29 eV, of which a film 500 nm thick on a mirror, with no reflection at its front, absorbs 0.9. With only the radiative loss of a perfect absorber with that gap, a film's efficiency would be 1.6%.", "Spin–orbit coupling, which is left out, narrows the band gap by an estimated 0.33 eV, and may move the onsets by as much. The absorption at 589 nm could then be much stronger. A solar cell's efficiency could be far from this one."]}, "run_times": {"this_property": ["HSE06 single point with band energies, 2 runs (10 atoms, 3×3×3 k-mesh, bands at 1 k-point, spin-polarised): 19 to 20 s each on 16 vCPUs (Intel Xeon).", "PBEsol+U single point, 2 runs (10 atoms, 16 k-points, spin-polarised): 7 to 8 s each on 4 vCPUs (Intel Xeon).", "PBEsol+U search for the lowest filling of the orbitals (10 atoms, 16 k-points, spin-polarised, light settings): 13 s on 4 vCPUs (Intel Xeon).", "r²SCAN+U single point with independent-particle optics (10 atoms, 192 k-points, 48-point k-mesh for the optics, 104 bands, k·p interpolation between the k-points, spin-polarised): 2.9 min on 4 vCPUs (Intel Xeon).", "r²SCAN+U single point with independent-particle optics (10 atoms, 192 k-points, 1 k-point for the optics, 28 empty bands, spin-polarised): 52 s on 4 vCPUs (Intel Xeon).", "Together these used 27 vCPU-minutes."]}}